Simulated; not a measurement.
{"formula": "TbAu2Si2", "space_group": "I4/mmm", "property": "surface energy and work function", "of": {"face": "(1 0 1)", "termination": "half a plane of Tb, with Au at 0.98 Å beneath it as cut"}, "method": {"name": "r²SCAN on a slab", "program": "our DFT code", "known_error": "In our r²SCAN tests, work functions were 0.2 eV too low on average and up to 0.7 (37 faces of 16 crystals), and five elements' mean surface energies within 21% of measurement; compounds' are untested."}, "notes": ["The surface stress is rough: in our test on one face of a metal, it went from 0.8 to 1.9 N/m with the mesh and the thickness.", "The cut leaves half of one plane on each side, and a face that ends in a whole plane can have very different values.", "The cut breaks 17.1 Tb–Au (3.31 Å), 17.1 Tb–Si (3.22 Å), 8.5 Au–Au (3.00 Å) and 8.5 Au–Si (2.54 Å) bonds per nm², for the two new faces together.", "The slab is bare and stoichiometric. A learned potential (PET-OMat) chose its cut and starting positions, from which r²SCAN relaxed it. A reconstruction may have been missed, and no other thickness was tried.", "The values leave out spin–orbit coupling.", "The remaining notes are on the crystal's structure and ground state.", "Tb is calculated as trivalent, with its 4f electrons held in the core, so their moment and levels are left out. Its PAW file is pslibrary's, regenerated with an added f projector that was set by agreement with VASP.", "The ground state's values with spin–orbit coupling are our DFT code's without it, plus the changes that VASP finds in r²SCAN, since our DFT code can't add it with our PAW files that hold 4f electrons in the core."], "caution": "Some of these results are doubtful; see the notes after them.", "structure": {"cell": {"a": 4.248, "c": 10.176}, "sites": [["Tb", "2a", 0, 0, 0], ["Au", "4d", 0, 0.5, 0.25], ["Si", "4e", 0, 0, 0.3874]], "relaxed_in": "r²SCAN", "starting_structure": "a calculated one from the Materials Project", "slab": {"atoms": 40, "thickness_A": 15.7, "surface_cell": {"a": 4.25, "b": 11.03, "gamma": 90.0}}}, "values": {"surface_energy_J_per_m2": 1.14, "work_function_eV": 3.41, "tensile_surface_stress_averaged_over_directions_N_per_m": 0.6, "outer_atoms_move_out_from_slab_middle_A": {"Tb": -0.4}}, "ground_state": {"method": "r²SCAN", "program": "our DFT code", "energy_above_hull_meV_per_atom": 1, "magnetic_order_without_4f_moments": "none"}, "notes_on_the_results": {"notes": ["Relaxing moves Au atoms by up to 1.1 Å, so the values are of a face that has rearranged, and may no longer end as it was cut.", "Another cut of this face gives 1.18 J/m², as the mean of its two sides."]}, "run_times": {"this_property": ["The learned potential PET-OMat, first guess at the structure, which DFT may not use (5 atoms): 13 s on 4 vCPUs (AMD EPYC).", "The learned potential PET-OMat, screening and relaxations of candidate slabs, 3 runs (at most 112 atoms): from 26 s (1 face) to 2.3 min (12 faces) on 16 vCPUs, summing to 3.5 min.", "Our DFT code, r²SCAN relaxation in a fixed cell, 2 runs (cell with vacuum): 5 s (30 atoms, 45 k-points, 5 steps) and 7 s (40 atoms, 36 k-points, 7 steps) on one H100 GPU.", "Our DFT code, r²SCAN relaxation in a fixed cell, 2 runs (cell with vacuum): 46 s (30 atoms, 36 k-points, 5 steps) and 51 s (20 atoms, 81 k-points, 7 steps) on 16 vCPUs (AMD EPYC).", "Our DFT code, r²SCAN single point, 5 runs: from 38 s (5 atoms, 2,873 k-points) to 3.2 min (40 atoms, 65 k-points, cell with vacuum) on 4 vCPUs, summing to 8.7 min.", "Our DFT code, r²SCAN single point, 3 runs: from 21 s (10 atoms, 1,053 k-points) to 29 s (30 atoms, 81 k-points, cell with vacuum) on 16 vCPUs (AMD EPYC), summing to 78 s.", "Together these used 2.3 vCPU-hours and 12 s of an H100.", "These runs were for 4 cuts of its faces together."]}}